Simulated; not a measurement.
{"formula": "La2W3Si4", "space_group": "P2_1/c", "property": "electric field gradients and quadrupole couplings", "method": {"name": "r²SCAN", "program": "dft", "known_error": "In our tests on 74 crystals, 83 quadrupole couplings of various elements lay typically 10% from the measured ones, and within 25% four times in five, though small ones can be far off."}, "notes": ["The gradients are for atoms at rest. Vzz is the tensor's principal value of largest size. A coupling is the size of eQVzz/h, for the isotope's tabulated quadrupole moment Q (Stone, IAEA, INDC(NDS)-0833, 2021). A site's number counts its element's sites in the structure's order.", "Spin–orbit coupling is left out, which can move the gradients at and beside W. In our tests it moved some heavy elements' by next to nothing, and Bi's in Bi₂Se₃ by over half.", "We haven't compared a gradient at W1 and W2 with measurement, so the known error doesn't cover it."], "caution": "Some of these results are doubtful; see the notes after them.", "values": {"sites": {"La": {"Vzz_1e21_V_per_m2": 13.7, "asymmetry": 0.42, "Vzz_axis": "at 56° to its shortest bond (to Si)", "isotope": "139La", "quadrupole_coupling_size_MHz": 68.3, "highest_NQR_line_MHz": 14.4}, "W1": {"Vzz_1e21_V_per_m2": -7.63, "asymmetry": 0.64}, "W2": {"Vzz_1e21_V_per_m2": 8.49, "asymmetry": 0.69}, "Si1": {"Vzz_1e21_V_per_m2": 1.97, "asymmetry": 0.85}, "Si2": {"Vzz_1e21_V_per_m2": 2.32, "asymmetry": 0.08}}}, "structure": {"cell": {"a": 6.997, "b": 7.051, "c": 6.986, "beta": 109.2}, "sites": [["La", "4e", 0.3169, 0.1649, 0.4416], ["W", "2a", 0, 0, 0], ["W", "4e", 0.2365, 0.6574, 0.2486], ["Si", "4e", 0.0074, 0.6341, 0.8734], ["Si", "4e", 0.3965, 0.5539, 0.6214]], "relaxed_in": "r²SCAN", "starting_structure": "a guess, made by putting other elements into a known structure and scaling its cell"}, "ground_state": {"method": "r²SCAN", "program": "dft", "energy_above_hull_meV_per_atom": 143, "magnetic_order": "none"}, "notes_on_the_results": {"notes": ["At W1, W2, Si1 and Si2, a coarser mesh of k-points may change the gradient by up to a quarter, or by 0.04 × 10²¹ V/m² where it is small.", "Where the asymmetry is near 1, Vzz's sign and axis say little."]}, "run_times": {"this_property": ["r²SCAN single point with electric field gradients, 2 runs (18 atoms): 8 s (280 k-points) and 17 s (576 k-points) on 16 vCPUs (AMD EPYC)."]}}